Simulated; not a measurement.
{"formula": "MoC", "space_group": "P6_3/mmc", "property": "the elastic constants, and the bulk, shear and Young's moduli", "method": {"name": "small strains, starting from the crystal as relaxed in LDA", "program": "our DFT code", "run_in": "LDA", "as_run": ["Our DFT code strained the relaxed crystal, in LDA."], "in_general": "The cell is strained slightly along each independent direction, its atoms are relaxed, and the elastic constants are read from the stresses, in the ground state's own method and magnetic order. The moduli are Hill's means for a dense polycrystal at 0 K. They say how a perfect crystal gives at first, and nothing of when it yields or breaks. Our DFT code, VASP or ABINIT gives the forces and stresses, and our own scripts fit the constants to them. Outside our DFT code they also relax the atoms, and they correct VASP's stress for its cutoff."}, "notes": ["Our DFT code strained the relaxed crystal, in LDA."], "values": {"bulk_modulus_in_GPa": 373, "shear_modulus_in_GPa": 148, "Young's_modulus_in_GPa": 392}, "structure": {"cell": {"a": 2.963, "c": 10.618}, "sites": [["Mo", "4f", "1/3", "2/3", 0.6203], ["C", "2a", 0, 0, 0], ["C", "2c", "1/3", "2/3", 0.25]], "relaxed_in": "LDA", "starting_structure": "a calculated one from the Materials Project"}, "notes_on_the_results": {"notes": ["Elastic constants in GPa (atoms relaxed under strains of about 2%, x along a and y in the plane of a and b): C₁₁ = 552, C₁₂ = 184, C₁₃ = 354, C₃₃ = 515, C₄₄ = 202.", "A polycrystal, by Hill's mean: bulk modulus 373 GPa, shear modulus 148 GPa, Young's modulus 392 GPa, Poisson's ratio 0.32."]}, "run_times": {"this_calculation": ["Our DFT code, LDA relaxation in a fixed cell for the elastic constants, 4 runs (8 atoms, 3,703 k-points): from 7 s (3 steps) to 1.7 min (5 steps) on 16 vCPUs, summing to 3.4 min."]}}